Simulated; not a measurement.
{"formula": "Nb3Te", "space_group": "Pm-3n", "property": "Raman spectrum", "method": {"name": "harmonic modes at Γ, from force constants by perturbation theory in r²SCAN", "program": "The DFT code, with our own scripts for the modes and their symmetries", "known_error": "In our tests on 8 metals, half of 23 measured Raman lines were met within 2.1%, but three were 13 to 15% off."}, "notes": ["The lines' areas aren't calculated.", "The k-points can move a metal's low modes far: in our tests a denser mesh raised one by half in one metal, and made a large imaginary one real in another.", "The values leave out spin–orbit coupling.", "The remaining notes are on the crystal's structure and ground state.", "The measured crystal that matches it was made under high pressure, and may be only metastable at normal pressure."], "caution": "Some of these results are doubtful; see the notes after them.", "structure": {"cell": {"a": 5.269}, "sites": [["Nb", "6c", 0.25, 0, 0.5], ["Te", "2a", 0, 0, 0]], "relaxed_in": "r²SCAN", "starting_structure": "a measured one from the Crystallography Open Database"}, "values": {"lines_allowed_by_symmetry": 2, "strongest_line_cm-1": null, "strongest_line_percent_of_area": null, "strongest_line_efficiency_1e-9_per_cm_per_sr": null, "total_efficiency_1e-9_per_cm_per_sr": null, "lines": [{"frequency_cm-1": 197, "symmetry": "T2g", "kinetic_energy_and_motion": "Nb 100%"}, {"frequency_cm-1": 256, "symmetry": "Eg", "kinetic_energy_and_motion": "Nb 100%"}], "optical_modes_by_where_symmetry_allows_them": {"Raman": "Eg + T2g", "infrared": "2T1u", "neither Raman nor infrared": "A2g + T1g + 2T2u"}}, "ground_state": {"method": "r²SCAN", "program": "dft", "energy_above_hull_meV_per_atom": 29, "magnetic_order": "none"}, "notes_on_the_results": {"notes": ["In r²SCAN the crystal has no gap, so any laser would be in resonance.", "A separate calculation of its harmonic spectrum, by frozen waves, found no imaginary mode at its own wavevectors."]}, "run_times": {"this_property": ["r²SCAN DFPT Γ-point phonons with their ground state (8 atoms, 686 k-points): 2.7 min on 16 vCPUs (AMD EPYC)."]}}